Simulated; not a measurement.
{"formula": "Ru2HfSb", "space_group": "P4/mmm", "property": "relaxed structure and formation energy", "method": {"name": "r²SCAN", "program": "dft", "known_error": "On compounds other than oxides and halides in our tests, it missed measured formation enthalpies by 0.06 eV per atom and volumes by 1.6% on average. Its competing phases and elements may have used any of our builds. Put on one zero, their energies agreed within 0.13 meV per atom in nine of ten, but about one magnetic run in fifty ended in another state."}, "notes": ["A learned potential took the relaxation's first steps, and DFT finished it. No distortion of lower symmetry was looked for, except any that an order of spins or orbitals brings, so the crystal may be unstable against one.", "The values with spin–orbit coupling rest on a further run, with no atom moved. All the others leave it out.", "The hull is built from a list of measured and predicted phases of these elements, in the same method. Most of those were relaxed by a learned potential and then loosely by DFT, which in a few left the potential's cell as it was.", "In our tests the cohesive energies of 22 transition metals missed by 0.4 eV per atom on average, and a compound carries its elements' errors in proportion.", "The states at the Fermi level are averaged over about 0.1 eV.", "The formation energy is relative to hcp Ru, hcp Hf and rhombohedral Sb."], "structure": {"cell": {"a": 4.37, "c": 3.48}, "sites": [["Ru", "2e", 0, 0.5, 0.5], ["Hf", "1a", 0, 0, 0], ["Sb", "1c", 0.5, 0.5, 0]], "relaxed_in": "r²SCAN", "before_relaxation": {"source": "a calculated one from the Alexandria database", "space_group": "P4/mmm", "cell": {"a": 4.407, "c": 3.486}, "sites": [["Ru", "2e", 0, 0.5, 0.5], ["Hf", "1a", 0, 0, 0], ["Sb", "1c", 0.5, 0.5, 0]]}}, "values": {"formation_energy_eV_per_atom": -0.483, "energy_above_hull_meV_per_atom": 105, "cohesive_energy_eV_per_atom": 5.86, "band_gap_eV": 0.0, "states_at_fermi_level_per_eV_per_atom": 0.36, "unenhanced_sommerfeld_coefficient_mJ_per_K2_per_mol_of_atoms": 0.84, "density_g_per_cm3": 12.55, "volume_Å3_per_atom": 16.62, "magnetic_order": "none", "formation_energy_with_spin_orbit_eV_per_atom": -0.481, "band_gap_with_spin_orbit_eV": 0.0, "states_at_fermi_level_with_spin_orbit_per_eV_per_atom": 0.35, "dimensions_of_bonding": 3, "is_polar": false, "nearest_neighbours_Å": {"Ru–Hf": 2.79, "Ru–Sb": 2.79}, "neighbours": {"Ru": "4 Hf at 2.79 Å, 4 Sb at 2.79 Å and 4 Ru at 3.09 Å", "Hf": "8 Ru at 2.79 Å, 4 Sb at 3.09 Å and 2 Hf at 3.48 Å", "Sb": "8 Ru at 2.79 Å and 4 Hf at 3.09 Å"}, "shortest_distances_of_other_pairs_Å": {"Sb–Sb": 3.48}, "lowest_mixture_of_other_formulas": [{"formula": "Hf2Ru3Sb2", "space_group": "R3m", "share_of_atoms": 0.875, "formation_energy_eV_per_atom": -0.672, "structure_is_from": "OQMD"}, {"formula": "Ru", "share_of_atoms": 0.125}], "energy_above_that_mixture_meV_per_atom": 105}, "notes_on_the_results": {"notes": ["Another structure of this formula, one built by analogy with a form of HfTc₂Sb, in space group I4/mmm, lies 8 meV per atom below the crystal. That structure has a formation energy of −0.491 eV per atom and 16.6 Å³ per atom, and is listed with 4 atoms in its primitive cell. On its own mesh of k-points, that structure's gap is zero in r²SCAN (a full calculation may find another magnetic order, and a gap that differs by about 1 eV).", "No lower state came from starting with parallel spins."]}, "run_times": {"relaxation_and_ground_state": ["The learned potential PET-MAD, first guess at the structure, which DFT may not use (4 atoms): 13 s on 4 vCPUs (Intel Xeon).", "r²SCAN single point, 4 runs (4 atoms): from 5 s (175 k-points, spin-polarised) to 7 s (448 k-points, light settings) on 4 vCPUs (AMD EPYC), summing to 24 s.", "r²SCAN relaxation (4 atoms, 588 k-points, 5 steps): 9 s on 4 vCPUs (AMD EPYC).", "r²SCAN relaxation (4 atoms, 3,146 k-points, 4 steps): 30 s on 16 vCPUs (Intel Xeon).", "r²SCAN single point with band energies (4 atoms, 686 k-points, bands at 312 k-points): 8 s on 4 vCPUs (AMD EPYC).", "r²SCAN single point with density of states (4 atoms, 2,873 k-points): 20 s on 4 vCPUs (AMD EPYC).", "r²SCAN+SOC single point with density of states (4 atoms, 2,873 k-points): 32 s on 16 vCPUs (Intel Xeon).", "Together these used 21 vCPU-minutes."]}}